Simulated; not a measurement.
{"property": "XPS core-level shifts at a defect", "host": "rutile SnO₂", "formula": "SnO2", "space_group": "P4_2/mnm", "defect": "an interstitial H", "symbol": "H_i(+1)", "charge": 1, "series": ["Core-level shifts of the host's atoms around an interstitial guest in rutile SnO₂"], "method": "Every value is calculated by DFT, and not measured, in the plane-wave PAW program VASP 6.6.1. The cell has 120 sites, on a lattice from r²SCAN in our DFT code, with one mean-value k-point, a cutoff of 410 eV and the PAW files H, O and Sn_d. The start is the lowest state of this charge in an earlier search of many sites, shapes and spins, in r²SCAN and HSE06. Its relaxation is in the meta-GGA r²SCAN, as a closed shell. That state's bonds, charges and core levels are used to choose at most three atoms, within 5.5 Å of the defect. On that structure, r²SCAN, the screened hybrid HSE06 and the GGA PBEsol give each one's binding energy as the difference of two total energies (ΔSCF), without and with a whole core hole. Its electron leaves the cell, the valence electrons relax, and the atoms and the other core electrons are held. The hole has no spin, and there is no spin–orbit coupling. Such an energy holds a constant of the PAW file, so only its shift is given, from a reference in the same supercell. Our own code aligns each cell with the perfect one by its far atoms' core levels, and takes out the potential of a charged defect's images, as Kumagai and Oba's point charges (Phys. Rev. B 89, 195205) in the crystal's calculated static permittivity. Bader charges are from critic2, with the smooth valence density summed in the whole density's basins, so they can differ from all-electron ones. The warm-ups start from neutral atoms' density, which in a charged cell draws a harmless warning from VASP's mixer (BRMIX).", "definitions": "A positive shift is to a higher binding energy. It's that between two peaks of one sample, with one Fermi level, in the limit of few defects. A defect that moves the Fermi level also moves all the peaks together, which isn't counted. A charged defect's own potential is counted, with no screening by free carriers or by a nearby defect of the other sign. The initial-state part is from the Kohn–Sham core level in the ground state, and the screening part is the rest, which is negative where the electrons screen the hole better than at the reference. The final state is the one that an SCF with a closed shell reached, and there are no satellites, widths or intensities. Few atoms lie beside a dilute defect, so a shift doesn't show that its peak could be seen. A small v is a vacancy.", "lab_check": "This method missed its lab check, whose mark was a mean miss of 25%. On 36 shifts of a host's atom with one or two known bonds changed, r²SCAN's mean miss was 0.63 eV, or 56% of the measured shifts' mean size (59% in HSE06 and 52% in PBEsol). Of the 34 that were measured at 0.3 eV or more, it gave 33 the right sign and 1 almost no shift, but it gave the smaller shift of Si–H in silicon the wrong sign. All are lines of O, C, Si, Ge or As, so no metal's line was checked, and none was measured at a lone defect in a bulk crystal. They are of the same bond at a surface, at an interface or in a film, where its strain, screening and charge differ. Our shift was too large in 13 of the 14 where our defect was charged (mostly O–H), and too small in 15 of the 22 where it was neutral. On 6 shifts between two forms of a guest, mostly in heavily doped or implanted samples, r²SCAN's mean miss was 2.55 eV (89%), with every sign right. Most of that miss is from two shifts in SiO₂ between forms of opposite charge, which it made about 2.5 times too large.", "known_error": "In our tests in r²SCAN, a cell about twice as large moved 35 shifts at 16 charged defects by a mean 0.02 eV (1.5% of their mean size) and at most 0.08, and 12 shifts at 6 neutral ones by a mean 0.04 eV (6%) and at most 0.15, at a deep defect in silicon. A cutoff of 600 eV with harder PAW files for the light elements moved 20 shifts by a mean 0.01 eV (0.7%). Like atoms' core levels in the perfect cells differ by up to 0.04 eV, and mostly by under 0.01, so a shift of under 0.1 eV means little. Searching 61 defects again, with three times the random moves, found a lower state at 7 of their 183 stable charges (4%).", "notes": ["H has no core level."], "lines": [{"line": "O 1s", "atom": "O2", "which": "an O that is bonded to H, and is on or near a site of its own, 1.0 Å from the nearest part of the defect", "neighbours_in_r²SCAN": "1 H at 0.99 Å and 3 Sn at 2.19 to 2.21 Å", "Bader_charge_in_r²SCAN_e": -1.32, "against": "the line of O in the perfect crystal", "shift_eV": {"r²SCAN": 2.59, "HSE06": 2.6, "PBEsol": 2.39}, "agreement_between_methods": "The three methods agree on the sign. They span 0.21 eV, or 8% of their mean size.", "parts_in_r²SCAN_eV": {"initial_state": 2.15, "screening": 0.44}, "alignment_and_images_included_in_r²SCAN_eV": 0.33, "reference_sites_in_r²SCAN": [{"neighbours": "3 Sn at 2.06 to 2.07 Å", "Bader_charge_e": -1.29}]}, {"line": "Sn 3d", "atom": "Sn9", "which": "of the Sn at and around the defect, the one with the largest initial-state shift, which is on or near a site of its own, 2.6 Å from the nearest part of the defect", "neighbours_in_r²SCAN": "6 O at 2.02 to 2.21 Å", "Bader_charge_in_r²SCAN_e": 2.56, "against": "the line of Sn in the perfect crystal", "shift_eV": {"r²SCAN": 0.62, "HSE06": 0.63, "PBEsol": 0.58}, "agreement_between_methods": "The three methods agree on the sign. They span 0.05 eV, or 8% of their mean size.", "parts_in_r²SCAN_eV": {"initial_state": 0.63, "screening": -0.01}, "alignment_and_images_included_in_r²SCAN_eV": 0.31, "reference_sites_in_r²SCAN": [{"neighbours": "6 O at 2.06 to 2.07 Å", "Bader_charge_e": 2.58}]}], "structure_in_r²SCAN": {"shape": "One H lies between the sites, with 1 O at 0.99 Å.", "largest_force_eV_per_Å": 0.03, "triplet_above_the_closed_shell_at_this_structure_and_k_point_eV": 2.62, "nearest_and_most_shifted_atoms": {"columns": "atom, x, y and z (Å from the defect's middle), Bader charge (e), and initial-state shift (eV; O 1s and Sn 3d) from its own site in the perfect crystal, or for one of the defect's own atoms from its reference", "rows": ["H1 0.000 0.000 0.000 +0.66 –", "O2 0.623 -0.768 0.000 -1.32 +2.15", "O3 -1.026 1.822 0.000 -1.29 +0.51", "O4 -1.630 -0.458 -1.581 -1.29 +0.41", "O5 -1.629 -0.458 1.582 -1.29 +0.41", "Sn6 2.363 0.570 0.000 +2.56 +0.56", "O7 1.318 1.413 1.575 -1.28 +0.38", "O8 1.318 1.413 -1.575 -1.28 +0.38", "Sn9 -0.230 -1.960 -1.659 +2.56 +0.63", "Sn10 -0.230 -1.960 1.659 +2.56 +0.63", "Sn11 -2.618 0.487 0.000 +2.57 +0.37", "O12 -1.067 -2.823 0.000 -1.27 +0.59", "Sn13 -0.165 2.856 -1.598 +2.58 +0.31", "Sn14 -0.165 2.856 1.598 +2.58 +0.31", "O15 0.739 -0.970 -3.185 -1.28 +0.34", "O16 0.739 -0.970 3.186 -1.28 +0.34", "O17 3.131 -0.455 -1.587 -1.28 +0.44", "O18 3.131 -0.455 1.588 -1.28 +0.44"]}, "primitive_cell_Å": ["0.0000 0.0000 3.2007", "4.7596 0.0000 0.0000", "0.0000 4.7596 0.0000"], "supercell_matrix": [[-2, 2, -1], [2, -1, -2], [-2, -2, 1]], "nearest_image_Å": 12.4}, "run_times": ["r²SCAN relaxation in VASP, with core levels and a triplet's single point (121 atoms): 787 s on 16 vCPUs (AMD EPYC).", "r²SCAN relaxation of the perfect cell in VASP, with core levels (120 atoms): 275 s on 16 vCPUs (AMD EPYC).", "r²SCAN single point in VASP, and its Bader charges in critic2, 2 runs (120 to 121 atoms): 155 to 169 s each on 16 vCPUs (AMD EPYC).", "r²SCAN single points without a core hole and with each, in VASP, from a semilocal warm-up, 3 runs (120 to 121 atoms): 376 to 546 s each on 16 vCPUs (AMD EPYC).", "HSE06 single point without a core hole, in VASP, from a semilocal warm-up, 2 runs (120 to 121 atoms): 693 to 837 s each on 16 vCPUs (AMD EPYC).", "HSE06 single point with a core hole, in VASP, from a semilocal warm-up, 4 runs (120 to 121 atoms): 752 to 1,626 s each on 16 vCPUs (AMD EPYC).", "PBEsol single points without a core hole and with each, in VASP, from a semilocal warm-up, 3 runs (120 to 121 atoms): 219 to 293 s each on 16 vCPUs (AMD EPYC).", "PBEsol single point without a core hole, in VASP, from a semilocal warm-up (120 atoms): 95 s on 16 vCPUs (Intel Xeon)."]}